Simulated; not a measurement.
{"series": "on α-cristobalite SiO₂(101) with 4.9 single silanols per nm²: first AlL₃ binds at O–H and loses L as HL; and in this step H₂O replaces the grafted group's L with OH, releasing HL, helped by one H₂O from the gas, which passes the proton on", "what_changes": "the ligand L", "about": "These values are gathered from the members' own records, and the series may have further members that aren't given here. A pair of members is compared in the methods that have both. The methods disagree on it if two put it in opposite orders, each by more than any stated margin, and it's otherwise too close to tell if one is within that margin. Signs are counted likewise. A percentage is null where the mean size is within the margin. Agreement between methods doesn't show that they're right.", "quantities": [{"quantity": "the barrier from the lowest earlier minimum on the surface to the saddle, in eV", "methods_and_checks": ["Plane-wave PAW DFT on slabs in the DFT code, with no zero-point terms. A learned potential proposed the structures, r²SCAN+rVV10 converged them, and any other method is a single point on those. This sort of step missed our check against measurements. Against 4 measured apparent activation energies, of silanes with silica's OH and of water with Al–CH₃, with zero-point terms added, r²SCAN+rVV10 was off by 0.27 eV on average (31% of their mean size), and too low in 2. On the same structures the error was 0.26 eV (30%) in HSE06-D3(BJ), 0.28 eV (33%) in rev-vdW-DF2, 0.48 eV (56%) in RPBE. Of 5 differences over 0.3 eV between those cases, r²SCAN+rVV10 had the right sign in 3, and was off by 0.45 eV (55%) on average. One reference was measured in supercritical CO₂, and one is our slope through two measured rates. No barrier of a metal precursor, or on a nitride, was checked. As a rough test of energies, one molecule's ligand exchanges in r²SCAN+rVV10 released this share of a whole cycle's measured heat, which includes the film's condensation: 72% for Al₂O₃. RPBE has no dispersion term, so can put a state that dispersion binds, as it does a large adsorbed molecule, far too high. The methods' agreement is therefore also counted without it. A value “on a cluster” is a hybrid's on the slab, corrected to the named method on a cluster that is cut from it, and so isn't independent of that hybrid's."], "members": [{"member": "Cl", "note": "Only a part of the step has a saddle."}, {"member": "Et", "r²SCAN+rVV10": 0.67, "CCSD(T) on a cluster": 0.89, "HSE06-D3(BJ)": 0.75, "rev-vdW-DF2": 0.64, "RPBE": 0.66, "ωB97M-V": 0.83}, {"member": "Me", "note": "Its own record lists a doubt.", "r²SCAN+rVV10": 0.62, "CCSD(T) on a cluster": 0.77, "HSE06-D3(BJ)": 0.61, "rev-vdW-DF2": 0.56, "RPBE": 0.35, "ωB97M-V": 0.71}], "agreement": {"margin": 0.03, "all methods but CCSD(T) on a cluster and RPBE": {"on_each_member's_sign": {"agree": 2, "disagree": 0}, "on_each_pair's_order": {"agree": 1, "disagree": 0}}, "all methods": {"on_each_member's_sign": {"agree": 2, "disagree": 0}, "on_each_pair's_order": {"agree": 1, "disagree": 0}}, "HSE06-D3(BJ) against r²SCAN+rVV10": {"on_each_member's_sign": {"agree": 2, "disagree": 0}, "on_each_pair's_order": {"agree": 1, "disagree": 0}, "mean_difference": 0.035, "mean_absolute_difference_as_percent_of_the_mean_size": 7.0, "mean_absolute_difference_in_changes_between_members_as_percent_of_their_mean_size": 180.0}, "rev-vdW-DF2 against r²SCAN+rVV10": {"on_each_member's_sign": {"agree": 2, "disagree": 0}, "on_each_pair's_order": {"agree": 1, "disagree": 0}, "mean_difference": -0.045, "mean_absolute_difference_as_percent_of_the_mean_size": 7.0, "mean_absolute_difference_in_changes_between_members_as_percent_of_their_mean_size": 60.0}, "ωB97M-V against r²SCAN+rVV10": {"on_each_member's_sign": {"agree": 2, "disagree": 0}, "on_each_pair's_order": {"agree": 1, "disagree": 0}, "mean_difference": 0.125, "mean_absolute_difference_as_percent_of_the_mean_size": 19.4, "mean_absolute_difference_in_changes_between_members_as_percent_of_their_mean_size": 140.0}, "CCSD(T) on a cluster against r²SCAN+rVV10": {"on_each_member's_sign": {"agree": 2, "disagree": 0}, "on_each_pair's_order": {"agree": 1, "disagree": 0}, "mean_difference": 0.185, "mean_absolute_difference_as_percent_of_the_mean_size": 28.7, "mean_absolute_difference_in_changes_between_members_as_percent_of_their_mean_size": 140.0}, "RPBE against r²SCAN+rVV10": {"on_each_member's_sign": {"agree": 2, "disagree": 0}, "on_each_pair's_order": {"agree": 1, "disagree": 0}, "mean_difference": -0.14, "mean_absolute_difference_as_percent_of_the_mean_size": 21.7, "mean_absolute_difference_in_changes_between_members_as_percent_of_their_mean_size": 520.0}}}, {"quantity": "the largest rise on the whole way from the reactants to the products, any desorption included, in eV", "methods_and_checks": ["Plane-wave PAW DFT on slabs in the DFT code, with no zero-point terms. A learned potential proposed the structures, r²SCAN+rVV10 converged them, and any other method is a single point on those. This sort of step missed our check against measurements. Against 4 measured apparent activation energies, of silanes with silica's OH and of water with Al–CH₃, with zero-point terms added, r²SCAN+rVV10 was off by 0.27 eV on average (31% of their mean size), and too low in 2. On the same structures the error was 0.26 eV (30%) in HSE06-D3(BJ), 0.28 eV (33%) in rev-vdW-DF2, 0.48 eV (56%) in RPBE. Of 5 differences over 0.3 eV between those cases, r²SCAN+rVV10 had the right sign in 3, and was off by 0.45 eV (55%) on average. One reference was measured in supercritical CO₂, and one is our slope through two measured rates. No barrier of a metal precursor, or on a nitride, was checked. As a rough test of energies, one molecule's ligand exchanges in r²SCAN+rVV10 released this share of a whole cycle's measured heat, which includes the film's condensation: 72% for Al₂O₃. RPBE has no dispersion term, so can put a state that dispersion binds, as it does a large adsorbed molecule, far too high. The methods' agreement is therefore also counted without it. A value “on a cluster” is a hybrid's on the slab, corrected to the named method on a cluster that is cut from it, and so isn't independent of that hybrid's."], "members": [{"member": "Cl", "note": "Its own record lists a doubt.", "r²SCAN+rVV10": 1.78, "CCSD(T) on a cluster": 1.59, "HSE06-D3(BJ)": 1.82, "rev-vdW-DF2": 1.64, "RPBE": 1.72, "ωB97M-V": 1.64}, {"member": "Et", "r²SCAN+rVV10": 1.26, "CCSD(T) on a cluster": 1.17, "HSE06-D3(BJ)": 1.22, "rev-vdW-DF2": 1.12, "RPBE": 0.66, "ωB97M-V": 1.18}, {"member": "Me", "note": "Its own record lists a doubt.", "r²SCAN+rVV10": 0.66, "CCSD(T) on a cluster": 0.77, "HSE06-D3(BJ)": 0.62, "rev-vdW-DF2": 0.57, "RPBE": 0.35, "ωB97M-V": 0.71}], "agreement": {"margin": 0.03, "all methods but CCSD(T) on a cluster and RPBE": {"on_each_member's_sign": {"agree": 3, "disagree": 0}, "on_each_pair's_order": {"agree": 3, "disagree": 0}}, "all methods": {"on_each_member's_sign": {"agree": 3, "disagree": 0}, "on_each_pair's_order": {"agree": 3, "disagree": 0}}, "HSE06-D3(BJ) against r²SCAN+rVV10": {"on_each_member's_sign": {"agree": 3, "disagree": 0}, "on_each_pair's_order": {"agree": 3, "disagree": 0}, "mean_difference": -0.0133, "mean_absolute_difference_as_percent_of_the_mean_size": 3.2, "mean_absolute_difference_in_changes_between_members_as_percent_of_their_mean_size": 7.1}, "rev-vdW-DF2 against r²SCAN+rVV10": {"on_each_member's_sign": {"agree": 3, "disagree": 0}, "on_each_pair's_order": {"agree": 3, "disagree": 0}, "mean_difference": -0.123, "mean_absolute_difference_as_percent_of_the_mean_size": 10.0, "mean_absolute_difference_in_changes_between_members_as_percent_of_their_mean_size": 4.5}, "ωB97M-V against r²SCAN+rVV10": {"on_each_member's_sign": {"agree": 3, "disagree": 0}, "on_each_pair's_order": {"agree": 3, "disagree": 0}, "mean_difference": -0.0567, "mean_absolute_difference_as_percent_of_the_mean_size": 7.3, "mean_absolute_difference_in_changes_between_members_as_percent_of_their_mean_size": 17.0}, "CCSD(T) on a cluster against r²SCAN+rVV10": {"on_each_member's_sign": {"agree": 3, "disagree": 0}, "on_each_pair's_order": {"agree": 3, "disagree": 0}, "mean_difference": -0.0567, "mean_absolute_difference_as_percent_of_the_mean_size": 10.5, "mean_absolute_difference_in_changes_between_members_as_percent_of_their_mean_size": 26.8}, "RPBE against r²SCAN+rVV10": {"on_each_member's_sign": {"agree": 3, "disagree": 0}, "on_each_pair's_order": {"agree": 3, "disagree": 0}, "mean_difference": -0.323, "mean_absolute_difference_as_percent_of_the_mean_size": 26.2, "mean_absolute_difference_in_changes_between_members_as_percent_of_their_mean_size": 48.2}}}, {"quantity": "the saddle's energy from the gas, in eV", "methods_and_checks": ["Plane-wave PAW DFT on slabs in the DFT code, with no zero-point terms. A learned potential proposed the structures, r²SCAN+rVV10 converged them, and any other method is a single point on those. This sort of step missed our check against measurements. Against 4 measured apparent activation energies, of silanes with silica's OH and of water with Al–CH₃, with zero-point terms added, r²SCAN+rVV10 was off by 0.27 eV on average (31% of their mean size), and too low in 2. On the same structures the error was 0.26 eV (30%) in HSE06-D3(BJ), 0.28 eV (33%) in rev-vdW-DF2, 0.48 eV (56%) in RPBE. Of 5 differences over 0.3 eV between those cases, r²SCAN+rVV10 had the right sign in 3, and was off by 0.45 eV (55%) on average. One reference was measured in supercritical CO₂, and one is our slope through two measured rates. No barrier of a metal precursor, or on a nitride, was checked. As a rough test of energies, one molecule's ligand exchanges in r²SCAN+rVV10 released this share of a whole cycle's measured heat, which includes the film's condensation: 72% for Al₂O₃. RPBE has no dispersion term, so can put a state that dispersion binds, as it does a large adsorbed molecule, far too high. The methods' agreement is therefore also counted without it. A value “on a cluster” is a hybrid's on the slab, corrected to the named method on a cluster that is cut from it, and so isn't independent of that hybrid's."], "members": [{"member": "Cl", "note": "Only a part of the step has a saddle."}, {"member": "Et", "r²SCAN+rVV10": -0.89, "CCSD(T) on a cluster": -0.52, "HSE06-D3(BJ)": -0.77, "rev-vdW-DF2": -0.79, "RPBE": -0.28, "ωB97M-V": -0.58}, {"member": "Me", "note": "Its own record lists a doubt.", "r²SCAN+rVV10": -0.91, "CCSD(T) on a cluster": -0.52, "HSE06-D3(BJ)": -0.77, "rev-vdW-DF2": -0.82, "RPBE": -0.22, "ωB97M-V": -0.6}], "agreement": {"margin": 0.03, "all methods but CCSD(T) on a cluster and RPBE": {"on_each_member's_sign": {"agree": 2, "disagree": 0}, "on_each_pair's_order": {"agree": 0, "disagree": 0, "too_close_to_tell": 1}}, "all methods": {"on_each_member's_sign": {"agree": 2, "disagree": 0}, "on_each_pair's_order": {"agree": 0, "disagree": 0, "too_close_to_tell": 1}}, "HSE06-D3(BJ) against r²SCAN+rVV10": {"on_each_member's_sign": {"agree": 2, "disagree": 0}, "on_each_pair's_order": {"agree": 0, "disagree": 0, "too_close_to_tell": 1}, "mean_difference": 0.13, "mean_absolute_difference_as_percent_of_the_mean_size": 14.4, "mean_absolute_difference_in_changes_between_members_as_percent_of_their_mean_size": null}, "rev-vdW-DF2 against r²SCAN+rVV10": {"on_each_member's_sign": {"agree": 2, "disagree": 0}, "on_each_pair's_order": {"agree": 0, "disagree": 0, "too_close_to_tell": 1}, "mean_difference": 0.095, "mean_absolute_difference_as_percent_of_the_mean_size": 10.6, "mean_absolute_difference_in_changes_between_members_as_percent_of_their_mean_size": null}, "ωB97M-V against r²SCAN+rVV10": {"on_each_member's_sign": {"agree": 2, "disagree": 0}, "on_each_pair's_order": {"agree": 0, "disagree": 0, "too_close_to_tell": 1}, "mean_difference": 0.31, "mean_absolute_difference_as_percent_of_the_mean_size": 34.4, "mean_absolute_difference_in_changes_between_members_as_percent_of_their_mean_size": null}, "CCSD(T) on a cluster against r²SCAN+rVV10": {"on_each_member's_sign": {"agree": 2, "disagree": 0}, "on_each_pair's_order": {"agree": 0, "disagree": 0, "too_close_to_tell": 1}, "mean_difference": 0.38, "mean_absolute_difference_as_percent_of_the_mean_size": 42.2, "mean_absolute_difference_in_changes_between_members_as_percent_of_their_mean_size": null}, "RPBE against r²SCAN+rVV10": {"on_each_member's_sign": {"agree": 2, "disagree": 0}, "on_each_pair's_order": {"agree": 0, "disagree": 0, "too_close_to_tell": 1}, "mean_difference": 0.65, "mean_absolute_difference_as_percent_of_the_mean_size": 72.2, "mean_absolute_difference_in_changes_between_members_as_percent_of_their_mean_size": null}}}, {"quantity": "the adsorption energy, in eV", "methods_and_checks": ["Plane-wave PAW DFT on slabs in the DFT code, with no zero-point terms. A learned potential proposed the structures, r²SCAN+rVV10 converged them, and any other method is a single point on those. This sort of step missed our check against measurements. Against 4 measured apparent activation energies, of silanes with silica's OH and of water with Al–CH₃, with zero-point terms added, r²SCAN+rVV10 was off by 0.27 eV on average (31% of their mean size), and too low in 2. On the same structures the error was 0.26 eV (30%) in HSE06-D3(BJ), 0.28 eV (33%) in rev-vdW-DF2, 0.48 eV (56%) in RPBE. Of 5 differences over 0.3 eV between those cases, r²SCAN+rVV10 had the right sign in 3, and was off by 0.45 eV (55%) on average. One reference was measured in supercritical CO₂, and one is our slope through two measured rates. No barrier of a metal precursor, or on a nitride, was checked. As a rough test of energies, one molecule's ligand exchanges in r²SCAN+rVV10 released this share of a whole cycle's measured heat, which includes the film's condensation: 72% for Al₂O₃. RPBE has no dispersion term, so can put a state that dispersion binds, as it does a large adsorbed molecule, far too high. The methods' agreement is therefore also counted without it. A value “on a cluster” is a hybrid's on the slab, corrected to the named method on a cluster that is cut from it, and so isn't independent of that hybrid's."], "members": [{"member": "Cl", "note": "Its own record lists a doubt. In its adsorbed state a bond of the surface's own has already changed.", "r²SCAN+rVV10": -1.65, "CCSD(T) on a cluster": -1.48, "HSE06-D3(BJ)": -1.63, "rev-vdW-DF2": -1.54, "RPBE": -1.17, "ωB97M-V": -1.51}, {"member": "Et", "note": "In its adsorbed state a bond of the surface's own has already changed.", "r²SCAN+rVV10": -1.57, "CCSD(T) on a cluster": -1.4, "HSE06-D3(BJ)": -1.52, "rev-vdW-DF2": -1.43, "RPBE": -0.94, "ωB97M-V": -1.41}, {"member": "Me", "note": "Its own record lists a doubt. In its adsorbed state a bond of the surface's own has already changed.", "r²SCAN+rVV10": -1.53, "CCSD(T) on a cluster": -1.29, "HSE06-D3(BJ)": -1.38, "rev-vdW-DF2": -1.39, "RPBE": -0.57, "ωB97M-V": -1.31}], "agreement": {"margin": 0.03, "all methods but CCSD(T) on a cluster and RPBE": {"on_each_member's_sign": {"agree": 3, "disagree": 0}, "on_each_pair's_order": {"agree": 3, "disagree": 0}}, "all methods": {"on_each_member's_sign": {"agree": 3, "disagree": 0}, "on_each_pair's_order": {"agree": 3, "disagree": 0}}, "HSE06-D3(BJ) against r²SCAN+rVV10": {"on_each_member's_sign": {"agree": 3, "disagree": 0}, "on_each_pair's_order": {"agree": 3, "disagree": 0}, "mean_difference": 0.0733, "mean_absolute_difference_as_percent_of_the_mean_size": 4.6, "mean_absolute_difference_in_changes_between_members_as_percent_of_their_mean_size": 108.3}, "rev-vdW-DF2 against r²SCAN+rVV10": {"on_each_member's_sign": {"agree": 3, "disagree": 0}, "on_each_pair's_order": {"agree": 3, "disagree": 0}, "mean_difference": 0.13, "mean_absolute_difference_as_percent_of_the_mean_size": 8.2, "mean_absolute_difference_in_changes_between_members_as_percent_of_their_mean_size": 25.0}, "ωB97M-V against r²SCAN+rVV10": {"on_each_member's_sign": {"agree": 3, "disagree": 0}, "on_each_pair's_order": {"agree": 3, "disagree": 0}, "mean_difference": 0.173, "mean_absolute_difference_as_percent_of_the_mean_size": 10.9, "mean_absolute_difference_in_changes_between_members_as_percent_of_their_mean_size": 66.7}, "CCSD(T) on a cluster against r²SCAN+rVV10": {"on_each_member's_sign": {"agree": 3, "disagree": 0}, "on_each_pair's_order": {"agree": 3, "disagree": 0}, "mean_difference": 0.193, "mean_absolute_difference_as_percent_of_the_mean_size": 12.2, "mean_absolute_difference_in_changes_between_members_as_percent_of_their_mean_size": 58.3}, "RPBE against r²SCAN+rVV10": {"on_each_member's_sign": {"agree": 3, "disagree": 0}, "on_each_pair's_order": {"agree": 3, "disagree": 0}, "mean_difference": 0.69, "mean_absolute_difference_as_percent_of_the_mean_size": 43.6, "mean_absolute_difference_in_changes_between_members_as_percent_of_their_mean_size": 400.0}}}, {"quantity": "the reaction energy, in eV", "methods_and_checks": ["Plane-wave PAW DFT on slabs in the DFT code, with no zero-point terms. A learned potential proposed the structures, r²SCAN+rVV10 converged them, and any other method is a single point on those. This sort of step missed our check against measurements. Against 4 measured apparent activation energies, of silanes with silica's OH and of water with Al–CH₃, with zero-point terms added, r²SCAN+rVV10 was off by 0.27 eV on average (31% of their mean size), and too low in 2. On the same structures the error was 0.26 eV (30%) in HSE06-D3(BJ), 0.28 eV (33%) in rev-vdW-DF2, 0.48 eV (56%) in RPBE. Of 5 differences over 0.3 eV between those cases, r²SCAN+rVV10 had the right sign in 3, and was off by 0.45 eV (55%) on average. One reference was measured in supercritical CO₂, and one is our slope through two measured rates. No barrier of a metal precursor, or on a nitride, was checked. As a rough test of energies, one molecule's ligand exchanges in r²SCAN+rVV10 released this share of a whole cycle's measured heat, which includes the film's condensation: 72% for Al₂O₃. RPBE has no dispersion term, so can put a state that dispersion binds, as it does a large adsorbed molecule, far too high. The methods' agreement is therefore also counted without it. A value “on a cluster” is a hybrid's on the slab, corrected to the named method on a cluster that is cut from it, and so isn't independent of that hybrid's."], "members": [{"member": "Cl", "note": "Its own record lists a doubt.", "r²SCAN+rVV10": 0.12, "CCSD(T) on a cluster": 0.11, "HSE06-D3(BJ)": 0.19, "rev-vdW-DF2": 0.1, "RPBE": 0.09, "ωB97M-V": 0.13}, {"member": "Et", "r²SCAN+rVV10": -1.96, "CCSD(T) on a cluster": -1.91, "HSE06-D3(BJ)": -1.84, "rev-vdW-DF2": -1.89, "RPBE": -2.07, "ωB97M-V": -1.86}, {"member": "Me", "note": "Its own record lists a doubt.", "r²SCAN+rVV10": -1.9, "HSE06-D3(BJ)": -1.78, "rev-vdW-DF2": -1.85, "RPBE": -1.82, "ωB97M-V": -1.82}], "agreement": {"margin": 0.03, "all methods but CCSD(T) on a cluster and RPBE": {"on_each_member's_sign": {"agree": 3, "disagree": 0}, "on_each_pair's_order": {"agree": 3, "disagree": 0}}, "all methods": {"on_each_member's_sign": {"agree": 3, "disagree": 0}, "on_each_pair's_order": {"agree": 3, "disagree": 0}}, "HSE06-D3(BJ) against r²SCAN+rVV10": {"on_each_member's_sign": {"agree": 3, "disagree": 0}, "on_each_pair's_order": {"agree": 3, "disagree": 0}, "mean_difference": 0.103, "mean_absolute_difference_as_percent_of_the_mean_size": 7.8, "mean_absolute_difference_in_changes_between_members_as_percent_of_their_mean_size": 2.4}, "rev-vdW-DF2 against r²SCAN+rVV10": {"on_each_member's_sign": {"agree": 3, "disagree": 0}, "on_each_pair's_order": {"agree": 3, "disagree": 0}, "mean_difference": 0.0333, "mean_absolute_difference_as_percent_of_the_mean_size": 3.5, "mean_absolute_difference_in_changes_between_members_as_percent_of_their_mean_size": 4.3}, "ωB97M-V against r²SCAN+rVV10": {"on_each_member's_sign": {"agree": 3, "disagree": 0}, "on_each_pair's_order": {"agree": 3, "disagree": 0}, "mean_difference": 0.0633, "mean_absolute_difference_as_percent_of_the_mean_size": 4.8, "mean_absolute_difference_in_changes_between_members_as_percent_of_their_mean_size": 4.3}, "RPBE against r²SCAN+rVV10": {"on_each_member's_sign": {"agree": 3, "disagree": 0}, "on_each_pair's_order": {"agree": 3, "disagree": 0}, "mean_difference": -0.02, "mean_absolute_difference_as_percent_of_the_mean_size": 5.5, "mean_absolute_difference_in_changes_between_members_as_percent_of_their_mean_size": 9.1}, "CCSD(T) on a cluster against r²SCAN+rVV10": {"on_each_member's_sign": {"agree": 2, "disagree": 0}, "on_each_pair's_order": {"agree": 1, "disagree": 0}, "mean_difference": 0.02, "mean_absolute_difference_as_percent_of_the_mean_size": 2.9, "mean_absolute_difference_in_changes_between_members_as_percent_of_their_mean_size": 2.9}}}]}